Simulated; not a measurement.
{"formula": "AgPuI4", "space_group": "P2/m", "property": "relaxed structure and formation energy", "method": {"name": "r²SCAN+rVV10", "program": "dft", "known_error": "On compounds of Pa to Cm in our tests, with or without rVV10, it missed over 50 measured formation enthalpies by 0.07 to 0.08 eV per atom and 147 volumes by 2.2% on average. Its competing phases and elements may have used any of our builds."}, "notes": ["A learned potential took the relaxation's first steps, and DFT finished it. No distortion of lower symmetry was looked for, except any that an order of spins or orbitals brings, so the crystal may be unstable against one.", "The values with spin–orbit coupling rest on a further run, with no atom moved and the spins started along c. All the others leave it out. With Pa to Cm we haven't tested the coupling's effect on the formation energy against measurement, and it can differ much between functionals and between programs.", "In our tests the cohesive energies of 22 transition metals missed by 0.4 eV per atom on average, and a compound carries its elements' errors in proportion.", "In our tests the cohesive energies of Th to Cm missed by up to 1 eV per atom.", "The density takes Pu's mass number as 244.", "A label such as I1 counts that element's sites, in the structure's order.", "The formation energy is relative to fcc Ag, distorted δ-Pu (not its usual form, antiferromagnetic in r²SCAN+rVV10, unlike the real metal) and solid I₂.", "Our list of phases has no other structure of this formula, so none was compared.", "A partly filled 5f shell has several states in r²SCAN, and a calculation can end in one that is up to 0.1 eV per atom above the lowest, with another gap and another ranking of the magnetic orders.", "The moments on plutonium are the spins alone, without the orbital moment, which opposes the spin and is usually as large or larger. The real moments on plutonium, and their order, may be quite different, or they may vanish. With five 5f electrons plutonium's real moment is about 1 μB at most, and with six it is zero, so a larger spin here doesn't mean a larger real moment.", "Plutonium has no stable isotope, so this crystal is radioactive.", "Its gap is called direct or indirect in the zone of the magnetic cell, which is twice as large as the crystal's primitive cell and folds its bands. r²SCAN puts the filled 5f levels of plutonium too high and the empty ones too low, so the real gap may be much wider than r²SCAN's, as it was by 1.5 to 2 eV in our tests of three dioxides.", "r²SCAN+rVV10 can choose the wrong magnetic order, or give one to a crystal that really has none."], "values": {"formation_energy_eV_per_atom": -1.012, "energy_above_hull_meV_per_atom": 26, "cohesive_energy_eV_per_atom": 3.13, "band_gap_eV": 0.75, "gap_is_direct": false, "least_direct_gap_eV": 0.8, "density_g_per_cm3": 6.25, "volume_Å3_per_atom": 38.03, "magnetic_order": "antiferromagnetic", "kind_of_order_is_decided_in_this_method": true, "net_moment_μB_per_formula_unit": 0.0, "formation_energy_with_spin_orbit_eV_per_atom": -0.982, "band_gap_with_spin_orbit_eV": 0.78, "dimensions_of_bonding": 2, "is_polar": false, "nearest_neighbours_Å": {"Ag–I": 3.03, "Pu–I": 3.06}, "neighbours": {"Ag": "6 I (4 at 3.03 and 2 at 3.15 Å) [AgI₆ octahedron, angles 86 to 94°]", "Pu": "6 I (2 at 3.06 and 4 at 3.12 Å) [PuI₆ octahedron]", "I1": "2 Pu at 3.12 Å and 1 Ag at 3.15 Å", "I2": "2 Ag at 3.03 Å and 1 Pu at 3.06 Å"}, "lowest_mixture_of_other_formulas": [{"formula": "PuI3", "space_group": "Cmcm", "share_of_atoms": 0.667, "formation_energy_eV_per_atom": -1.423, "structure_is_from": "the Materials Project"}, {"formula": "AgI", "space_group": "P6_3mc", "share_of_atoms": 0.333, "formation_energy_eV_per_atom": -0.269, "structure_is_from": "the Materials Project"}], "energy_above_that_mixture_meV_per_atom": 26}, "structure": {"cell": {"a": 6.986, "b": 4.451, "c": 7.347, "beta": 92.67}, "sites": [["Ag", "1a", 0, 0, 0], ["Pu", "1f", 0, 0.5, 0.5], ["I", "2m", 0.2673, 0, 0.6663], ["I", "2n", 0.246, 0.5, 0.1654]], "relaxed_in": "r²SCAN+rVV10", "before_relaxation": {"source": "a calculated one from the Alexandria database", "space_group": "P2/m", "cell": {"a": 7.487, "b": 4.44, "c": 7.618, "beta": 93.93}, "sites": [["Ag", "1a", 0, 0, 0], ["Pu", "1f", 0, 0.5, 0.5], ["I", "2m", 0.2529, 0, 0.6607], ["I", "2n", 0.222, 0.5, 0.173]]}}, "notes_on_the_results": {"notes": ["The hull is built from a list of measured and predicted phases of these elements, in the same method. Most of those were relaxed by a learned potential and then loosely by DFT, which in a few left the potential's cell as it was. Where a further search of such a phase's structure and magnetic order ended lower and lowers the hull, that result counts.", "Through its 6 I, Ag shares edges with 2 Ag and 4 Pu. Through its 6 I, Pu shares edges with 4 Ag and 2 Pu.", "The strongest bonds, judged by their lengths, form layers, and the shortest contact between those is I–I at 4.16 Å.", "Spin–orbit coupling changes the gap by at most a third, and on average narrows the direct gaps by under a third of the least one, so the bands are taken not to be inverted by it."]}, "run_times": {"relaxation_and_ground_state": ["The learned potential PET-OMat, first guess at the structure, which DFT may not use (6 atoms): 13 s on 4 vCPUs (Intel Xeon).", "r²SCAN+rVV10 single point, 8 runs (6 atoms, spin-polarised): from 19 s (90 k-points, light settings) to 1.7 min (120 k-points, light settings) on 4 vCPUs, summing to 8.9 min.", "r²SCAN+rVV10 single point, 12 runs (spin-polarised): from 17 s (12 atoms, 45 k-points, light settings) to 78 s (12 atoms, 64 k-points, light settings) on 16 vCPUs, summing to 6.2 min.", "r²SCAN+rVV10 relaxation, 5 runs (spin-polarised): from 44 s (6 atoms, 90 k-points, 2 steps) to 3.1 min (6 atoms, 72 k-points, 13 steps) on 16 vCPUs (Intel Xeon), summing to 8.4 min.", "r²SCAN+rVV10 single point with band energies, 4 runs (12 atoms, spin-polarised): from 56 s (30 k-points, bands at 12 k-points) to 88 s (90 k-points, bands at 96 k-points) on 16 vCPUs (Intel Xeon), summing to 4.8 min.", "r²SCAN+rVV10+SOC single point with band energies, 2 runs (12 atoms, 30 k-points): 7.3 min (bands at 12 k-points) and 31 min (with a search for the band edges over many further k-points) on 16 vCPUs (Intel Xeon).", "Together these used 16 vCPU-hours."]}}